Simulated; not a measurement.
{"formula": "Ba2SrWN4", "space_group": "Pmn2_1", "property": "orbital make-up of the electronic states", "method": {"name": "r²SCAN, with Löwdin's projections of the states", "program": "our DFT code", "known_error": "In our tests on 61 crystals, our DFT code and VASP agreed within 0.05 eV on a centre and 1 point on a share nine times in ten, but another choice of orbitals often changes a share by 10 to 60% of itself, and typically moves a centre by 0.1 eV, or by 0.3 for an early metal's d and 0.7 for a metal's p."}, "notes": ["Our DFT code projects the states on free atoms' orbitals, made orthogonal by Löwdin's method, and our own script averages over energy, so counts and shares are approximate.", "A shell's centre is the mean energy of the middle 80% of its filled states, over all its element's atoms, and its marks are the means around their 10% and 90% points. Its count includes its share of the bonds, so a formally empty shell has one too.", "What a shell has below the lowest energy that is counted, as in the 2s bands of N, O and F, is left out, so its count can be short.", "Energies are from the valence-band top, and states are counted down to −12 eV, or −17 for Ba 5p. A shell may have gaps between its marks, so its centre is a mean and needn't be a level. Weight in a distant band can pull a mark far out, and the centre too.", "The shares of the highest filled and the lowest empty state are means over any states that are degenerate with them. Those within 0.3 eV can differ, since a flatter band nearby can outweigh that state.", "The empty d shells of Ba and Sr are projected on for the shares, and not for the counts.", "The d shells of Ba and Sr are wide enough to take in part of the neighbours' states, so their weight in the filled states can be too high.", "These states are calculated without spin–orbit coupling, which would split Ba 5p and W 5d.", "The remaining notes are on the crystal's structure and ground state.", "The gap in r²SCAN is typically 20 to 30% too narrow, by our tests."], "caution": "Some of these results are doubtful; see the notes after them.", "values": {"filled_shells": {"Ba 5p": {"electrons_per_atom": 5.9, "centre_eV": -12.19, "lower_mark_eV": -13.9, "upper_mark_eV": -10.9}, "W 5d": {"electrons_per_atom": 3.8, "centre_eV": -3.3, "lower_mark_eV": -6.2, "upper_mark_eV": -3.0}, "N 2p": {"electrons_per_atom": 4.4, "centre_eV": -1.98, "lower_mark_eV": -3.4, "upper_mark_eV": -0.6}}, "shares_within_0.3_eV_of_the_valence_band_top_percent": {"N 2p": 89, "Ba 5d": 4, "Sr 4d": 1, "the rest": 5}, "shares_within_0.3_eV_of_the_conduction_band_bottom_percent": {"Ba 5d": 30, "Sr 4d": 8, "N 2p": 7, "W 5d": 7, "the rest": 47}, "shares_of_the_highest_filled_state_percent": {"N 2p": 92, "Ba 5d": 1, "Sr 4d": 1, "the rest": 6}, "shares_of_the_lowest_empty_state_percent": {"Ba 5d": 9, "N 2p": 5, "Sr 4d": 3, "W 5d": 1, "the rest": 83}}, "structure": {"cell": {"a": 7.899, "b": 7.256, "c": 5.98}, "sites": [["Ba", "4b", 0.2419, 0.1763, 0], ["Sr", "2a", 0, 0.3653, 0.495], ["W", "2a", 0, 0.6736, 0.9717], ["N", "2a", 0, 0.4277, 0.074], ["N", "2a", 0, 0.6678, 0.6606], ["N", "4b", 0.2015, 0.7997, 0.0483]], "relaxed_in": "r²SCAN", "starting_structure": "a calculated one from the Alexandria database"}, "ground_state": {"method": "r²SCAN", "program": "our DFT code", "energy_above_hull_meV_per_atom": 112, "magnetic_order": "none"}, "notes_on_the_results": {"notes": ["The highest energy at which Ba 5p holds most of the states is −11.04 eV, and the next band begins 7.30 eV above that.", "The rest of the states lies in shells that aren't named, such as most elements' outer s, or in no orbital, as between the atoms. At the conduction-band bottom it is so large that the named shells are a poor description. Most metals' empty p shells aren't projected on, so their neighbours' counts and shares take in part of that weight."]}, "run_times": {"this_property": ["Our DFT code, r²SCAN single point with density of states, 2 runs (16 atoms, 80 k-points, 560-point k-mesh for the density of states): 51 to 56 s each on 16 vCPUs (AMD EPYC).", "Of these, the runs added for the analysis of the shells (methods run: r²SCAN) used 14 vCPU-minutes.", "Of these, the runs added for the analysis of the band edges (methods run: r²SCAN) used 15 vCPU-minutes.", "A calculation may also rest on runs that weren't added for it."]}}